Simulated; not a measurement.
{"title": "HF replacing SH on (*Ge)₂(*GeH)Ge(SH), with H₂O as the proton's relay, on Ge(100)-(2×1), with one SH and one H on each dimer, and every SH on the same side of the row, at site 2", "sort": "exchange of an end group", "process": "chemical etching, by neutral molecules or atoms in a vacuum, with no ions, light or solvent", "equation": "(*Ge)₂(*GeH)Ge(SH) + HF(g) + H₂O(g) → (*Ge)₂(*GeH)GeF + H₂O(g) + H₂S(g)", "notation": "A star marks an atom that is bound to the rest of the solid, a dot a dangling bond, and (g) one molecule or atom in the gas.", "surface": "Ge(100)-(2×1), with one SH and one H on each dimer, and every SH on the same side of the row.", "molecules": ["HF, hydrogen fluoride", "H₂O, water"], "series": [{"series": "A molecule breaks one of a surface atom's bonds (the proton's relay: H₂O; the surface: Ge(100)-(2×1), with one SH and one H on each dimer, and every SH on the same side of the row; the site: 2; the bond: to SH; the atom's end groups: (SH); the atom's bonds to the solid: 3)", "what_changes": "the etchant", "here": "HF"}, {"series": "A molecule breaks one of a surface atom's bonds (the etchant: HF; the surface: Ge(100)-(2×1), with one SH and one H on each dimer, and every SH on the same side of the row; the site: 2; the bond: to SH; the atom's end groups: (SH); the atom's bonds to the solid: 3)", "what_changes": "the proton's relay", "here": "H₂O"}, {"series": "A molecule breaks one of a surface atom's bonds (the etchant: HF; the proton's relay: H₂O; the atom's end groups: (SH); the atom's bonds to the solid: 3; the kind of bond: an end group's)", "what_changes": "the surface and its site", "here": "Ge(100)-(2×1), with one SH and one H on each dimer, and every SH on the same side of the row; site 2; (*Ge)₂(*GeH)Ge(SH); bond to SH"}], "method": {"slab": "The slab was cut from the bulk crystal, with 7 atomic layers and an H-capped back. The lowest 2 layers and their H are held. The best arrangements from annealing with the learned potential PET-MAD-S were at most 0.01 eV lower in DFT. For this record DFT relaxed all but the 32 held atoms of the slab's 84 (Ge₅₆H₂₄S₄), in a periodic cell of 11.31 by 11.31 Å at 90° (1.28 nm²) that is 27.5 Å high.", "dft": "Plane-wave PAW DFT, with a cutoff of 570 eV (around which the plane waves fade out), a 2×2 mesh of k-points shifted from Γ by 0.5 and 0.5 of a step, Gaussian smearing of 0.01 eV and a dipole correction. Each gas is one molecule in a box, at the same cutoff. Structures were converged on r²SCAN+rVV10's own forces, to 0.03 eV/Å unless a doubt says otherwise, by our optimiser, in which a learned potential only chooses the next point. Each energy is then a single point with a search for lower electronic states, magnetic ones included. The values in HSE06-D3(BJ), rev-vdW-DF2, RPBE and ωB97M-V are such single points on r²SCAN+rVV10's structures, and not those methods' own minima or saddles. RPBE has no dispersion term, so can put a state that dispersion binds, as it does a large adsorbed molecule, far too high.", "search": "Paths were searched with the potential PET-MAD (PET-MAD-S 1.6, learned from r²SCAN without spin), with D3(BJ) added. From 1 choice of reacting atoms it relaxed 179 poses with the bonds half made, tried to climb from 26 of them to saddles, and drove the bonds from 16 other starts, and found 32 paths, repeats included. 8 of the lowest paths were then tried in DFT. The record gives one that runs downhill from the gas if there is one, and otherwise the lowest, preferring those without side reactions. Each saddle has a negative curvature in DFT, and was followed down on both sides. A lower path, or another reaction altogether, may exist. Any barrier between the gas and the path's start wasn't searched for in DFT. Beside those counts, a second search from 40 new starts, with another learned potential, offered DFT two further paths. The lowest product was also sought by a second search, from new starts. DFT also relaxed an adsorbed form that an earlier search had met on this surface, for this step or another. That gave the adsorbed complex, in which one gas lies 5.3 Å from the nearest of the surface's reacting atoms.", "clusters": "A value “on a cluster” is the slab's in ωB97M-V, plus the named method's less ωB97M-V's on H13FGe4OS, which is cut from each structure around the reacting atoms, with H on its 8 cut bonds. A gas is its own cluster. Those runs are the DFT code's, all-electron and scalar-relativistic, with the functionals in x2c-TZVPPall with added diffuse functions, and with no counterpoise correction. CCSD(T) is on restricted Hartree–Fock orbitals, with a frozen core and frozen natural orbitals, in x2c-TZVPPall, and MP2 adds the step to x2c-QZVPPall with diffuse functions, without extrapolating. Whatever the cluster leaves out, such as most of a molecule's binding by dispersion, stays the hybrid's. As a test of the cut, the change from r²SCAN+rVV10 to ωB97M-V in the barrier differs by 0.03 eV between cluster and slab, or 2% of that value. The lowest product has a cluster of its own, around its reacting atoms and any other changed bonds, which is cut from the surface before the step too. No test of that cut is given.", "zero_point_terms": "They are harmonic, from the vibrations of 12 atoms at and around the reacting bonds, with all the others held.", "warnings": "The optimiser's points go through the program's interface for dynamics, which can warn of a trajectory's energy whenever the search jumps to an unrelated structure. A real change of electronic state at a given structure shows against its single point, and is then listed as a doubt."}, "known_errors": ["Where 17 saddles from the same search were set against experiments, mostly for small molecules on silicon and metals, r²SCAN+rVV10's energy from the gas was off by 0.38 eV on average (70% of their mean size), and too low in 16. Against seven measured activation energies of eliminations from silanes, halodisilanes and germanes in the gas, r²SCAN+rVV10 with zero-point terms was off by 0.18 eV on average (8%), and missed our mark on the changes between like reactions (0.28 eV off, or about 100% of their mean size). On those molecules ωB97M-V (7%) and CCSD(T) (5%) met our marks. The highest step of one atom's removal didn't predict the measured activation energies of eight whole etches of Si and SiO₂, and missed our mark. Three of those, all by halogens or their atoms, had a stage for which no path to a stable product was found, and the other five were off by 0.8 eV on average (about 80%).", "In a random 44 steps with a whole barrier, a harder search from another seed moved that by a mean 0.04 eV (3%), and lowered no highest saddle by over 0.05 eV, but in two it found only a barrier 0.3 or 0.5 eV (5 or 48%) higher. Of eight with a partial or stray path, it lowered one by 1.05 eV (75% of those barriers' mean). Of 11 with no barrier, it gave a saddle in one. ", "Energies are electronic ones, extrapolated to no smearing, with no zero-point, thermal or entropy terms and no spin–orbit coupling. They hold for this slab and coverage, and the slab's size wasn't varied for this case."], "reacting_bonds": {"mechanism_searched": "The reacting Ge atom gains F, and the S atom from which it parts gains H. The proton goes by way of H₂O, which takes it and gives up one of its own.", "site_and_mechanism": "by a relay", "bonds_to_form": ["Ge49–F85", "O87–H86", "S73–H88"], "bonds_to_break": ["F85–H86", "O87–H88", "Ge49–S73"]}, "outcome": "One saddle was found on the path. The step's largest rise is from the adsorbed complex to the products apart.", "values": [{"quantity": "barrier", "definition": "The energy of the saddle less that of the adsorbed complex. The path itself starts 0.17 eV above the latter, and no barrier between those two was calculated.", "eV": {"r²SCAN+rVV10": 1.09, "CCSD(T) on a cluster": 1.5, "HSE06-D3(BJ)": 1.22, "rev-vdW-DF2": 1.01, "RPBE": 1.21, "ωB97M-V": 1.35}, "agreement": "The slab's 4 methods with dispersion span 0.34 eV, or 31% of r²SCAN+rVV10's value.", "zero_point_term_to_add_eV": {"r²SCAN+rVV10": -0.1}}, {"quantity": "saddle's energy from the gas", "definition": "The energy of the saddle less that of the reactants apart. It's negative where the saddle lies below the gas's level.", "eV": {"r²SCAN+rVV10": -0.07, "CCSD(T) on a cluster": 0.49, "HSE06-D3(BJ)": 0.17, "rev-vdW-DF2": -0.02, "RPBE": 0.82, "ωB97M-V": 0.29}, "agreement": "The slab's 4 methods with dispersion disagree on the sign, and span 0.36 eV. RPBE, without dispersion, has the opposite sign to r²SCAN+rVV10. CCSD(T) on a cluster has the opposite sign to r²SCAN+rVV10.", "zero_point_term_to_add_eV": {"r²SCAN+rVV10": 0.07}}, {"quantity": "reverse barrier", "definition": "The energy of the saddle less that of the path's end.", "eV": {"r²SCAN+rVV10": 0.09, "CCSD(T) on a cluster": 0.37, "HSE06-D3(BJ)": 0.15, "rev-vdW-DF2": 0.06, "RPBE": 0.16, "ωB97M-V": 0.32}, "agreement": "The slab's 4 methods with dispersion span 0.26 eV.", "zero_point_term_to_add_eV": {"r²SCAN+rVV10": -0.03}}, {"quantity": "largest rise", "definition": "Each method's own largest rise from one state to a later one, between the reactants and the products, among the states that it calculated. In r²SCAN+rVV10 it's from the adsorbed complex to the products apart.", "eV": {"r²SCAN+rVV10": 1.35, "CCSD(T) on a cluster": 1.5, "HSE06-D3(BJ)": 1.46, "rev-vdW-DF2": 1.25, "RPBE": 1.21, "ωB97M-V": 1.35}, "agreement": "The slab's 4 methods with dispersion span 0.21 eV, or 16% of r²SCAN+rVV10's value.", "zero_point_term_to_add_eV": {"r²SCAN+rVV10": -0.22}}, {"quantity": "adsorption energy", "definition": "The energy of the adsorbed complex less that of the reactants apart. It's negative where the gas binds, before it reacts. Only places near the reacting sites were searched.", "eV": {"r²SCAN+rVV10": -1.16, "CCSD(T) on a cluster": -1.01, "HSE06-D3(BJ)": -1.05, "rev-vdW-DF2": -1.03, "RPBE": -0.39, "ωB97M-V": -1.06}, "agreement": "The slab's 4 methods with dispersion agree on the sign, and span 0.13 eV, or 11% of r²SCAN+rVV10's value. RPBE, without dispersion, has the same sign as r²SCAN+rVV10.", "zero_point_term_to_add_eV": {"r²SCAN+rVV10": 0.17}}, {"quantity": "reaction energy", "definition": "The energy of the products apart less that of the reactants apart. It's negative where the step releases energy. The surface after was relaxed from this path's end, and may not be in its lowest form.", "eV": {"r²SCAN+rVV10": 0.19, "CCSD(T) on a cluster": 0.29, "HSE06-D3(BJ)": 0.41, "rev-vdW-DF2": 0.22, "RPBE": 0.03, "ωB97M-V": 0.21}, "agreement": "The slab's 4 methods with dispersion agree on the sign, and span 0.22 eV, or 116% of r²SCAN+rVV10's value.", "zero_point_term_to_add_eV": {"r²SCAN+rVV10": -0.05}}, {"quantity": "reaction energy to the lowest product found", "definition": "The same equation's energy, to the lowest product of a separate search over sites and conformers, which a learned potential proposed and DFT relaxed. No path to that product was calculated. This case's series take this value. Its route or site: by a relay. In it Ge49 is bonded to F85, Ge41, Ge42 and Ge52; F85 is bonded to Ge49.", "eV": {"r²SCAN+rVV10": 0.12, "CCSD(T) on a cluster": 0.22, "HSE06-D3(BJ)": 0.34, "rev-vdW-DF2": 0.15, "RPBE": -0.04, "ωB97M-V": 0.14}, "agreement": "The slab's 4 methods with dispersion agree on the sign, and span 0.22 eV, or 183% of r²SCAN+rVV10's value. RPBE, without dispersion, has the opposite sign to r²SCAN+rVV10."}, {"quantity": "reaction energy before anything leaves", "definition": "The energy of the path's end less that of the reactants apart.", "eV": {"r²SCAN+rVV10": -0.15, "CCSD(T) on a cluster": 0.11, "HSE06-D3(BJ)": 0.02, "rev-vdW-DF2": -0.08, "RPBE": 0.67, "ωB97M-V": -0.03}, "agreement": "The slab's 4 methods with dispersion lie on both sides of zero, and span 0.17 eV, or 113% of r²SCAN+rVV10's value. RPBE, without dispersion, has the opposite sign to r²SCAN+rVV10. CCSD(T) on a cluster has the opposite sign to r²SCAN+rVV10.", "zero_point_term_to_add_eV": {"r²SCAN+rVV10": 0.11}}, {"quantity": "desorption energy of what leaves", "definition": "The energy of the products apart less that of the path's end. It includes the surface's relaxation afterwards, and no barrier to it was searched for.", "eV": {"r²SCAN+rVV10": 0.35, "CCSD(T) on a cluster": 0.18, "HSE06-D3(BJ)": 0.39, "rev-vdW-DF2": 0.3, "RPBE": -0.64, "ωB97M-V": 0.24}, "agreement": "The slab's 4 methods with dispersion agree on the sign, and span 0.15 eV, or 43% of r²SCAN+rVV10's value. RPBE, without dispersion, has the opposite sign to r²SCAN+rVV10.", "zero_point_term_to_add_eV": {"r²SCAN+rVV10": -0.15}}], "rate_constants": {"about": "log₁₀ of rates in s⁻¹ over one saddle at one site, by harmonic transition-state theory. Each takes its method's energies, and r²SCAN+rVV10's quantum vibrations of the atoms that the zero-point terms cover, with those under 50 cm⁻¹ raised to that. The spread is that of the methods with dispersion. It isn't the whole error, since tunnelling, other paths, anharmonic motion and the other atoms' entropy are left out. None is given where a barrier is too low for the theory, or from a molecule that the method binds by under 3kT. They haven't been checked against measurements, and aren't rates of growth or etching.", "tables": [{"of": "From the adsorbed complex over the saddle. The molecule can desorb instead, so this doesn't rank gases by how readily they react. The products lie above this saddle, so the whole step can be far slower.", "rates": [{"celsius": 25, "log10_per_second": {"r²SCAN+rVV10": -5.0, "CCSD(T) on a cluster": -11.9, "HSE06-D3(BJ)": -7.2, "rev-vdW-DF2": -3.6, "RPBE": -7.0, "ωB97M-V": -9.4}, "spread_in_decades": 8.3}, {"celsius": 250, "log10_per_second": {"r²SCAN+rVV10": 2.1, "CCSD(T) on a cluster": -1.8, "HSE06-D3(BJ)": 0.8, "rev-vdW-DF2": 2.9, "RPBE": 0.9, "ωB97M-V": -0.4}, "spread_in_decades": 4.7}, {"celsius": 600, "log10_per_second": {"r²SCAN+rVV10": 5.9, "CCSD(T) on a cluster": 3.5, "HSE06-D3(BJ)": 5.1, "rev-vdW-DF2": 6.3, "RPBE": null, "ωB97M-V": 4.4}, "spread_in_decades": 2.8}]}, {"of": "Backwards from the path's end over the saddle. The molecule can desorb instead, so this doesn't rank gases by how readily they react.", "rates": [{"celsius": 25, "log10_per_second": {"r²SCAN+rVV10": 10.9, "CCSD(T) on a cluster": null, "HSE06-D3(BJ)": 9.8, "rev-vdW-DF2": null, "RPBE": null, "ωB97M-V": 6.8}}, {"celsius": 250, "log10_per_second": {"r²SCAN+rVV10": 11.0, "CCSD(T) on a cluster": null, "HSE06-D3(BJ)": 10.4, "rev-vdW-DF2": null, "RPBE": null, "ωB97M-V": null}}, {"celsius": 600, "log10_per_second": {"r²SCAN+rVV10": null, "CCSD(T) on a cluster": null, "HSE06-D3(BJ)": 10.8, "rev-vdW-DF2": null, "RPBE": null, "ωB97M-V": null}}]}]}, "states": {"about": "All of these are r²SCAN+rVV10's, unless a key names another method. An atom's number is its place in the cell, and a bonded neighbour is any atom within about 1.3 times the sum of the covalent radii, which at a saddle can be a mere contact. Energies count from the surface before the step, with any arriving gas far away. An imaginary wavenumber is from DFT's curvature along a direction that the optimiser's model gave, so its size is a lower limit. Stiff vibrations are the harmonic ones above 1300 cm⁻¹, of the atoms around the reacting bonds alone. Bader's charges are left out where their basins were doubtful, and on a slab with covalent bonds between like atoms, where their signs can mislead. Löwdin's are on another scale, and are too positive by the electrons that their orbitals miss, as their mean shows. A slab's gap and edges are those of the whole thin slab at its k-points, surface states and underside included, so they aren't the material's own. Those points omit Γ, so they can overstate even the slab's gap, and serve only to compare states. Where a molecule has no bound empty level, its LUMO is a state of its box. The dipole is the whole cell's, and is positive where its positive end is on top.", "in_order": [{"state": "the surface before the step", "is": "a minimum", "lengths_Å": {"Ge49–S73": 2.26}, "stiff_vibrations_per_cm": [2068, 2658], "bonded_neighbours_Å": {"Ge49": "S73 2.26, Ge42 2.45, Ge41 2.46, Ge52 2.50", "S73": "H74 1.35, Ge49 2.26"}, "loewdin_charges_e": {"Ge49": 0.19, "S73": -0.21, "mean of all atoms": 0.03}, "gap_eV": {"r²SCAN+rVV10": 1.38, "HSE06-D3(BJ)": 1.78}, "band_edges_from_the_vacuum_eV": {"r²SCAN+rVV10": {"highest_filled": -5.39, "lowest_empty": -4.02}, "HSE06-D3(BJ)": {"highest_filled": -5.61, "lowest_empty": -3.83}}, "dipole_e_Å": -0.36}, {"state": "the first arriving gas", "is": "a molecule of HF", "lengths_Å": {"F85–H86": 0.92}, "stiff_vibrations_per_cm": [4095], "bonded_neighbours_Å": {"F85": "H86 0.92", "H86": "F85 0.92"}, "loewdin_charges_e": {"F85": -0.46, "H86": 0.53, "mean of all atoms": 0.04}, "homo_lumo_gap_eV": {"r²SCAN+rVV10": 9.73, "HSE06-D3(BJ)": 10.74}}, {"state": "the second arriving gas", "is": "a molecule of H₂O", "lengths_Å": {"O87–H88": 0.96}, "stiff_vibrations_per_cm": [1643, 3811, 3912], "bonded_neighbours_Å": {"O87": "H88 0.96, H89 0.96", "H88": "O87 0.96"}, "loewdin_charges_e": {"O87": -0.73, "H88": 0.43, "mean of all atoms": 0.04}, "homo_lumo_gap_eV": {"r²SCAN+rVV10": 7.22, "HSE06-D3(BJ)": 7.97}}, {"state": "the adsorbed complex", "is": "a minimum off the path, the lowest that was found with the gas whole, which may lie at another site", "energy_eV": -1.16, "lengths_Å": {"O87–H86": 1.54, "F85–H86": 0.97, "O87–H88": 0.97, "H89–S81": 2.43, "H88–S83": 2.43}, "stiff_vibrations_per_cm": [1648, 2092, 2643, 3060, 3607, 3658], "bonded_neighbours_Å": {"S81": "H82 1.35, Ge55 2.26", "S83": "H84 1.35, Ge56 2.26", "F85": "H86 0.97", "H86": "F85 0.97", "O87": "H89 0.97, H88 0.97", "H88": "O87 0.97", "H89": "O87 0.97"}, "loewdin_charges_e": {"S81": -0.23, "S83": -0.23, "F85": -0.5, "H86": 0.46, "O87": -0.68, "H88": 0.4, "H89": 0.4, "mean of all atoms": 0.03}, "gap_eV": {"r²SCAN+rVV10": 1.38, "HSE06-D3(BJ)": 1.78}, "dipole_e_Å": -0.34}, {"state": "the path's start", "is": "a minimum", "energy_eV": -0.99, "lengths_Å": {"Ge49–F85": 3.71, "O87–H86": 1.5, "S73–H88": 2.28, "F85–H86": 0.98, "O87–H88": 0.98, "Ge49–S73": 2.27}}, {"state": "the saddle", "is": "a saddle", "energy_eV": -0.07, "lengths_Å": {"Ge49–F85": 1.89, "O87–H86": 0.99, "S73–H88": 1.64, "F85–H86": 1.7, "O87–H88": 1.22, "Ge49–S73": 2.61}, "angles_deg": {"H86–F85–Ge49": 114, "S73–Ge49–F85": 78, "F85–H86–O87": 145, "H88–O87–H86": 95, "O87–H88–S73": 166, "Ge49–S73–H88": 88}, "imaginary_wavenumber_per_cm": 309, "stiff_vibrations_per_cm": [1518, 1626, 2061, 2638, 3184, 3378], "bonded_neighbours_Å": {"Ge49": "F85 1.89, Ge42 2.45, Ge41 2.51, Ge52 2.56, S73 2.61", "S73": "H74 1.35, H88 1.64, Ge49 2.61", "F85": "Ge49 1.89", "H86": "O87 0.99", "O87": "H86 0.99, H89 0.99, H88 1.22", "H88": "O87 1.22, S73 1.64"}, "loewdin_charges_e": {"Ge49": 0.48, "S73": -0.22, "F85": -0.53, "H86": 0.43, "O87": -0.57, "H88": 0.27, "mean of all atoms": 0.03}, "gap_eV": {"r²SCAN+rVV10": 1.39, "HSE06-D3(BJ)": 1.79}, "dipole_e_Å": -0.16}, {"state": "the path's end", "is": "a minimum", "energy_eV": -0.15, "lengths_Å": {"Ge49–F85": 1.81, "O87–H86": 0.97, "S73–H88": 1.39, "F85–H86": 1.93, "O87–H88": 1.76, "Ge49–S73": 2.99}, "stiff_vibrations_per_cm": [1654, 2082, 2147, 2652, 3626, 3739], "bonded_neighbours_Å": {"Ge49": "F85 1.81, Ge42 2.45, Ge41 2.49, Ge52 2.49", "S73": "H74 1.35, H88 1.39", "F85": "Ge49 1.81", "H86": "O87 0.97", "O87": "H86 0.97, H89 0.97", "H88": "S73 1.39"}, "loewdin_charges_e": {"Ge49": 0.53, "S73": -0.14, "F85": -0.5, "H86": 0.42, "O87": -0.69, "H88": 0.19, "mean of all atoms": 0.03}, "gap_eV": {"r²SCAN+rVV10": 1.38, "HSE06-D3(BJ)": 1.78}, "dipole_e_Å": -0.45}, {"state": "the surface after the step", "is": "a minimum", "lengths_Å": {"Ge49–F85": 1.76}, "stiff_vibrations_per_cm": [2079], "bonded_neighbours_Å": {"Ge49": "F85 1.76, Ge42 2.45, Ge41 2.45, Ge52 2.51", "F85": "Ge49 1.76"}, "loewdin_charges_e": {"Ge49": 0.58, "F85": -0.48, "mean of all atoms": 0.03}, "gap_eV": {"r²SCAN+rVV10": 1.38, "HSE06-D3(BJ)": 1.78}, "band_edges_from_the_vacuum_eV": {"r²SCAN+rVV10": {"highest_filled": -5.52, "lowest_empty": -4.14}, "HSE06-D3(BJ)": {"highest_filled": -5.75, "lowest_empty": -3.96}}, "dipole_e_Å": -0.46}, {"state": "the first leaving gas", "is": "a molecule of H₂O", "lengths_Å": {"O87–H86": 0.96}, "stiff_vibrations_per_cm": [1641, 3810, 3912], "bonded_neighbours_Å": {"H86": "O87 0.96", "O87": "H89 0.96, H86 0.96"}, "loewdin_charges_e": {"H86": 0.43, "O87": -0.73, "mean of all atoms": 0.04}, "homo_lumo_gap_eV": {"r²SCAN+rVV10": 7.22, "HSE06-D3(BJ)": 7.97}}, {"state": "the second leaving gas", "is": "a molecule of H₂S", "lengths_Å": {"S73–H88": 1.34}, "stiff_vibrations_per_cm": [2706, 2718], "bonded_neighbours_Å": {"S73": "H88 1.34, H74 1.34", "H88": "S73 1.34"}, "loewdin_charges_e": {"S73": -0.18, "H88": 0.17, "mean of all atoms": 0.05}, "homo_lumo_gap_eV": {"r²SCAN+rVV10": 6.18, "HSE06-D3(BJ)": 6.45}}]}, "structures": {"about": "Positions in Å of the reacting groups and the atoms that hold them, with the vacuum along +z. The minima and saddles are r²SCAN+rVV10's. The slab is periodic in its plane, so two bonded atoms may be printed a cell apart.", "the path's start": "Ge41 4.32 4.16 13.96; Ge42 7.16 7.00 13.98; Ge49 6.16 5.15 15.23; Ge52 7.94 3.35 15.30; S73 5.29 5.93 17.17; H74 6.23 6.89 17.32; F85 8.84 5.37 17.78; H86 8.22 4.85 18.33; O87 7.12 4.17 19.10; H88 6.33 4.52 18.63; H89 7.09 3.21 18.99", "the saddle": "Ge41 4.36 4.18 14.04; Ge42 7.18 6.99 13.95; Ge49 6.25 5.20 15.33; Ge52 7.98 3.32 15.27; S73 4.41 6.76 16.33; H74 5.21 7.65 16.94; F85 6.79 5.32 17.14; H86 5.60 4.84 18.25; O87 4.65 4.96 18.51; H88 4.39 5.77 17.64; H89 4.17 4.13 18.23", "the path's end": "Ge41 4.35 4.18 14.09; Ge42 7.17 6.98 13.96; Ge49 6.36 5.07 15.26; Ge52 8.07 3.25 15.23; S73 4.36 6.96 16.42; H74 5.27 7.79 16.97; F85 6.67 5.30 17.04; H86 5.49 4.87 18.50; O87 4.60 5.00 18.85; H88 4.31 6.15 17.55; H89 4.11 4.21 18.55"}, "run_times": ["search for the step's paths with the learned potential PET-MAD and D3(BJ) (89 atoms): 2,177 s on 16 vCPUs (AMD EPYC).", "starts for a second search with the learned potential PET-MAD and D3(BJ) (89 atoms): 181 s on 8 vCPUs (Intel Xeon).", "searches for saddles and their ends with a learned potential, and not DFT (89 atoms): 49 s on one shared H100.", "single points on a second search's paths with the learned potential PET-MAD and D3(BJ) (89 atoms): 145 s on 4 vCPUs (AMD EPYC).", "r²SCAN+rVV10 relaxation, with the learned potential PET-MAD choosing the steps, 14 runs (83 to 89 atoms): 87 to 292 s each on 16 vCPUs (AMD EPYC, Intel Xeon).", "r²SCAN+rVV10 single point, with a search for lower electronic states, 17 runs (83 to 89 atoms): 129 to 433 s each on 16 vCPUs (AMD EPYC, Intel Xeon).", "r²SCAN+rVV10 relaxation of a molecule in the DFT code, with the learned potential PET-MAD choosing the steps, 4 runs (2 to 3 atoms): 11 to 13 s each on 8 vCPUs (AMD EPYC).", "r²SCAN+rVV10 single point of a molecule in the DFT code, with a search for lower electronic states, 4 runs (2 to 3 atoms): 12 to 24 s each on 8 vCPUs (AMD EPYC, AMD EPYC 9755).", "r²SCAN+rVV10 search for saddles and their ends in the DFT code, with the learned potential PET-MAD choosing the steps (89 atoms): 2,096 s on 16 vCPUs (AMD EPYC).", "search for the lowest product with the learned potential PET-MAD and D3(BJ), 2 runs (86 to 89 atoms): 131 to 193 s each on 16 vCPUs (AMD EPYC, Intel Xeon).", "first guesses at the step's saddles with the learned potential PET-MAD and D3(BJ) (86 atoms): 343 s on 16 vCPUs (AMD EPYC).", "relaxations with a learned potential, and not DFT (83 atoms): 19 s on one shared H100.", "checks of the proposed structures with the learned potential PET-MAD and D3(BJ) (86 atoms): 19 s on 8 vCPUs (AMD EPYC).", "rev-vdW-DF2 single point, with a search for lower electronic states, 2 runs (83 to 84 atoms): 185 to 192 s each on 16 vCPUs (Intel Xeon).", "RPBE single point, with a search for lower electronic states, 2 runs (83 to 84 atoms): 83 to 129 s each on 16 vCPUs (AMD EPYC).", "HSE06-D3(BJ) single point, with a search for lower electronic states (83 atoms): 24 s on one H100.", "ωB97M-V single point, with a search for lower electronic states (83 atoms): 69 s on one H100.", "rev-vdW-DF2 single point of a molecule in the DFT code, with a search for lower electronic states, 4 runs (2 to 3 atoms): 9 to 16 s each on 8 vCPUs (AMD EPYC, AMD EPYC 9755).", "RPBE single point of a molecule in the DFT code, with a search for lower electronic states, 4 runs (2 to 3 atoms): 6 to 17 s each on 8 vCPUs (AMD EPYC, AMD EPYC 9755).", "HSE06-D3(BJ) single point of a molecule in the DFT code, with a search for lower electronic states, 4 runs (2 to 3 atoms): 12 to 26 s each on 8 vCPUs (AMD EPYC, AMD EPYC 9755).", "ωB97M-V single point of a molecule in the DFT code, with a search for lower electronic states, 4 runs (2 to 3 atoms): 30 to 56 s each on 8 vCPUs (AMD EPYC, AMD EPYC 9755).", "HSE06-D3(BJ) single point, with a search for lower electronic states (84 atoms): 885 s on 16 vCPUs (AMD EPYC).", "ωB97M-V single point, with a search for lower electronic states (84 atoms): 6,682 s on 16 vCPUs (AMD EPYC 9755).", "rev-vdW-DF2 single points on 4 structures in the DFT code, with a search for lower electronic states (89 atoms): 551 s on 16 vCPUs (Intel Xeon).", "RPBE single points on 4 structures in the DFT code, with a search for lower electronic states (89 atoms): 543 s on 16 vCPUs (Intel Xeon).", "HSE06-D3(BJ) single points on 4 structures in the DFT code, with a search for lower electronic states (89 atoms): 122 s on one H100.", "ωB97M-V single points on 4 structures in the DFT code, with a search for lower electronic states (89 atoms): 305 s on one H100.", "r²SCAN+rVV10 force constants by finite differences in the DFT code, 5 runs (83 to 89 atoms): 1,042 to 2,527 s each on 16 vCPUs (AMD EPYC, Intel Xeon, Intel Xeon 6975P-C).", "r²SCAN+rVV10 force constants by finite differences in the DFT code, 4 runs (2 to 3 atoms): 25 to 40 s each on 8 vCPUs (AMD EPYC).", "single points of a molecule or a capped cluster in HSE06-D3(BJ), ωB97M-V, r²SCAN+rVV10, in a triple-zeta basis, in the DFT code, 10 runs (2 to 20 atoms): 3 to 30 s each on 8 vCPUs (AMD EPYC, AMD EPYC 9755, Intel Xeon).", "CCSD(T) of a molecule or a capped cluster in a triple-zeta basis, with MP2 in a quadruple-zeta one, in the DFT code, 3 runs (14 to 15 atoms): 58 to 169 s each on 16 vCPUs (Intel Xeon).", "CCSD(T) of a molecule or a capped cluster in a triple-zeta basis, with MP2 in a quadruple-zeta one, in the DFT code, 4 runs (2 to 3 atoms): 3 to 4 s each on 8 vCPUs (AMD EPYC, AMD EPYC 9755).", "CCSD(T) of a molecule or a capped cluster in a triple-zeta basis, with MP2 in a quadruple-zeta one, in the DFT code, 3 runs (20 atoms): 43 to 294 s each on 32 vCPUs (AMD EPYC, Intel Xeon)."]}